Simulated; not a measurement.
{"material": "amorphous Ge₄₇Se₂₈Te₂₅", "family": "infrared chalcogenide glasses", "design": {"base": "Ge", "second": "Te", "second_percent": 25, "third": "Se", "third_percent": 28, "fourth": null, "fourth_percent": 0}, "nominal_atomic_percent": {"Ge": 47.0, "Se": 28.0, "Te": 25.0}, "method": "One cell of this glass, which learned potentials quenched from the melt and DFT then relaxed. One cell's values scatter about the glass's. The melts were cooled under a load, which was chosen to bring six trial glasses near their measured densities. So fast a quench leaves more disorder than a real glass has, and the composition may really crystallise or unmix. The cells were relaxed in r²SCAN+rVV10 at one k-point, without spin, first by VASP and then more tightly by our DFT code, which moved this cell's atoms by up to 0.84 Å. The density, the neighbours, the spectrum and HSE06's levels are our DFT code's, of the cells as it left them. The moduli, the formation energy and any dielectric constant are VASP's, of the cells as VASP had left them. A cell counts as relaxed if no force is over 0.15 eV/Å. A learned potential proposes how the ions follow a strain or a field, and directions in which it slides are pinned. That can leave one cell's modulus a fifth too high. The moduli are Voigt's averages, an upper bound. Neighbours are counted within 0.4 Å of the sum of their covalent radii but not across four-membered rings, and their means are over the atoms. The mean bond length averages each kind of bond's median. The formation energy is from the elements' crystals and molecules, whose runs had their own cutoff and k-meshes, with no correction. The electrons' responses are plain r²SCAN's. The spectrum is our DFT code's, of independent electrons on a 2×2×2 mesh, with the empty bands raised by HSE06's shift. Tauc's line is fitted where α is 100,000 to 400,000 per cm. The index is at 1550 nm, from that spectrum alone. The index leaves out the defects' absorption, below the Tauc gap or under 0.25 eV in r²SCAN. From that cut up to the foot of the range of Tauc's fit, or to 0.2 eV above the cut if that is higher, ε₂ is capped by a curve of Tauc's form, (1 − cut/E)², which is scaled to meet the spectrum there, so that ε₂ falls to zero with no step. That shape is a choice. The cut, and the share of ε₂ that the cap keeps, are the whole glass's. A nearly gapless cell's index can be a fifth from the others'. In plain r²SCAN this cell's gap is 0.44 eV at Γ, but 0.27 eV on the spectrum's mesh, so a gap at Γ overstates its band gap.", "check_against_measurements": {"summary": "Against measurements on chalcogenide films and glasses, this method's mean error, and its root-mean-square error in a change, were: density 3% low and 4% (32 cases, and 1 with no value); Young's modulus 14% low and 20% (32 cases); index 7% high and 11% (18 cases); dielectric constant κ 4% high and 24% (8 cases, and 2 with no value); Tauc gap 22% low and 29% (27 cases). Over amorphous materials of all sorts, they were 1% high and 2% for 50 bond lengths, and 1% high and 13% for 53 coordination numbers. Between like materials the Tauc gap did no better than predicting no change. There were too few cases to judge dielectric constant κ. No formation energy or thermal conductivity was compared. The check didn't have the cap on the spectrum, or our DFT code's relaxation, spectra and levels, so the errors with those are untested.", "properties": {"density": {"bar": "met", "least_change_taken_as_resolved": "10%"}, "Young's modulus": {"bar": "missed, with an error in a change of 20%, against a bar of 13% and 44% for predicting no change", "least_change_taken_as_resolved": "22%"}, "refractive index": {"bar": "missed, with an error in a change of 11%, against a bar of 3.5% and 22% for predicting no change", "least_change_taken_as_resolved": "13%"}, "mean bond length": {"bar": "missed, with an error in a change of 2.7% among films, against a bar of 2% and 22% for predicting no change", "least_change_taken_as_resolved": "4%"}, "mean coordination number": {"bar": "missed, with an error in a change of 13% (15% among films), against a bar of 10% and 69% for predicting no change", "least_change_taken_as_resolved": "17%"}}, "failed": {"Tauc gap, between like materials": "an error in a change of 29%, against a bar of 9% and 24% for predicting no change"}}, "atoms_in_the_cell": {"Ge": 47, "Se": 28, "Te": 25}, "density_g_per_cm3": 5.238, "youngs_modulus_gpa": null, "mean_coordination": 2.98, "mean_bond_length_angstrom": 2.608, "formation_energy_ev_per_atom": -0.042, "refractive_index": 4.45, "bulk_modulus_gpa": null, "shear_modulus_gpa": null, "hse06_gap_between_levels_at_gamma_ev": 0.691, "failures": ["It gave no response to a field. As VASP had left it, its gap in r²SCAN is under 0.25 eV, which is too narrow for a finite field."], "structure_from_the_learned_potential": {"cubic_cell_side_angstrom": 14.077, "positions_angstrom": {"Ge": [[10.534, 10.465, 3.759], [13.628, 0.701, 7.189], [5.169, 2.799, 0.323], [10.482, 8.69, 6.937], [2.827, 13.346, 13.603], [3.996, 3.785, 3.981], [4.559, 4.226, 6.503], [11.27, 6.558, 3.705], [0.976, 11.954, 4.973], [8.401, 1.096, 12.659], [9.457, 13.869, 9.818], [11.723, 5.06, 0.275], [3.873, 10.328, 11.681], [10.821, 12.766, 0.779], [6.085, 13.097, 11.645], [10.673, 13.094, 5.7], [1.204, 12.099, 8.84], [7.084, 0.879, 8.365], [12.799, 1.575, 2.517], [7.197, 5.022, 2.311], [13.453, 2.429, 11.058], [5.873, 10.727, 0.801], [1.188, 6.916, 2.528], [9.0, 2.371, 7.071], [12.288, 12.809, 12.843], [11.666, 12.75, 10.415], [1.221, 1.747, 2.389], [10.453, 7.225, 10.895], [2.411, 3.416, 8.626], [1.792, 7.435, 7.921], [2.948, 5.16, 2.133], [7.408, 5.971, 13.064], [12.355, 7.625, 0.547], [7.315, 12.108, 6.321], [4.853, 7.785, 9.984], [2.839, 9.309, 3.076], [7.262, 2.339, 5.067], [11.435, 2.334, 0.546], [4.042, 10.374, 7.03], [1.578, 4.942, 12.348], [0.057, 4.115, 5.495], [13.308, 8.866, 11.231], [7.64, 5.479, 8.379], [5.643, 8.123, 1.372], [10.54, 3.622, 5.407], [0.493, 11.686, 2.129], [13.95, 10.042, 8.059]], "Se": [[2.078, 2.311, 4.536], [12.025, 10.465, 9.637], [13.019, 11.365, 6.206], [2.242, 13.636, 2.039], [4.4, 7.898, 7.614], [13.201, 4.673, 12.297], [5.403, 2.225, 2.768], [10.79, 0.826, 7.635], [3.456, 10.781, 14.032], [9.201, 3.823, 8.994], [5.973, 12.79, 8.127], [7.961, 7.275, 1.288], [5.385, 1.793, 6.542], [4.663, 7.626, 3.544], [2.761, 8.317, 11.038], [10.341, 1.632, 11.21], [14.077, 3.057, 7.912], [7.649, 3.749, 0.147], [12.493, 13.102, 2.596], [12.455, 6.991, 9.733], [9.692, 5.343, 12.084], [8.516, 12.7, 12.089], [1.825, 5.599, 9.627], [2.16, 3.214, 0.732], [2.128, 9.749, 5.453], [9.631, 0.72, 1.063], [13.742, 13.846, 9.719], [12.173, 1.811, 4.817]], "Te": [[6.093, 10.056, 5.16], [0.821, 7.595, 13.953], [11.018, 9.09, 12.749], [6.321, 9.648, 11.078], [1.966, 6.039, 5.634], [13.492, 0.974, 13.399], [5.662, 5.285, 10.129], [5.53, 14.038, 0.088], [13.423, 4.931, 2.571], [8.109, 13.746, 4.487], [11.827, 5.772, 6.279], [6.974, 5.468, 5.881], [9.478, 11.299, 7.514], [2.221, 13.54, 6.881], [9.756, 4.181, 2.942], [3.269, 12.498, 10.41], [2.15, 2.347, 11.146], [9.243, 10.835, 1.439], [6.085, 1.578, 10.689], [4.452, 6.039, 0.122], [4.775, 11.578, 3.199], [0.149, 11.239, 13.37], [12.684, 9.085, 2.796], [9.128, 8.302, 4.637], [8.635, 7.886, 8.921]]}}, "structure_relaxed_by_dft": {"cubic_cell_side_angstrom": 14.085, "positions_angstrom": {"Ge": [[10.568, 10.672, 3.922], [13.703, 0.552, 7.1], [5.201, 2.906, 0.318], [10.567, 8.709, 7.096], [2.696, 13.264, 13.53], [4.016, 3.765, 3.958], [4.546, 4.272, 6.468], [11.409, 6.83, 4.119], [1.062, 11.944, 5.021], [8.434, 1.168, 12.723], [9.463, 13.916, 9.833], [11.825, 4.921, 13.693], [3.834, 10.235, 11.786], [10.814, 12.934, 0.767], [6.231, 12.987, 11.592], [10.66, 13.171, 5.719], [1.206, 11.834, 8.801], [6.756, 0.936, 8.252], [12.824, 1.672, 2.553], [7.243, 5.291, 2.342], [13.498, 2.131, 10.824], [5.677, 11.117, 0.929], [1.338, 6.982, 2.555], [8.759, 2.167, 7.329], [12.223, 12.871, 12.795], [11.669, 12.695, 10.323], [1.227, 1.729, 2.472], [10.569, 7.155, 10.883], [2.39, 3.25, 8.459], [1.955, 7.478, 8.064], [2.909, 5.096, 2.157], [7.493, 5.981, 13.099], [12.339, 7.26, 0.886], [7.378, 12.09, 6.267], [5.045, 7.749, 10.093], [2.673, 9.304, 3.043], [7.545, 2.61, 5.122], [11.694, 2.409, 0.458], [4.109, 10.287, 7.036], [1.723, 4.79, 12.085], [13.929, 4.193, 5.641], [13.34, 8.857, 11.341], [7.679, 5.456, 8.374], [5.409, 8.224, 1.042], [10.101, 3.736, 4.975], [0.393, 11.749, 2.158], [13.889, 9.837, 7.918]], "Se": [[2.093, 2.312, 4.583], [12.1, 10.375, 9.643], [13.095, 11.504, 6.3], [2.2, 13.598, 2.006], [4.637, 7.861, 7.688], [13.302, 4.474, 11.809], [5.404, 2.248, 2.708], [10.749, 0.869, 7.641], [3.291, 10.776, 0.02], [9.242, 3.804, 9.017], [6.01, 12.75, 8.093], [7.81, 7.485, 1.214], [5.382, 1.82, 6.369], [4.608, 7.785, 3.358], [2.911, 8.139, 11.202], [10.377, 1.647, 11.261], [14.04, 2.937, 7.926], [7.673, 3.801, 0.277], [12.466, 13.254, 2.613], [12.555, 6.994, 9.693], [9.795, 5.173, 12.059], [8.605, 12.768, 12.247], [1.828, 5.446, 9.521], [1.961, 3.247, 0.8], [2.135, 9.698, 5.518], [9.756, 1.014, 1.024], [13.789, 13.669, 9.566], [11.863, 1.948, 4.694]], "Te": [[6.09, 10.131, 5.019], [0.739, 7.432, 14.015], [10.993, 8.93, 12.738], [6.344, 9.83, 11.207], [1.828, 6.065, 5.809], [13.605, 0.966, 13.324], [5.77, 5.135, 10.177], [5.462, 13.831, 0.02], [13.387, 5.253, 2.779], [8.18, 13.828, 4.563], [11.542, 5.659, 6.48], [7.074, 5.385, 5.804], [9.497, 11.273, 7.55], [2.244, 13.495, 7.007], [10.007, 5.033, 2.584], [3.233, 12.343, 10.418], [2.186, 2.177, 11.023], [9.385, 10.919, 1.48], [6.007, 1.543, 10.669], [4.517, 5.694, 0.134], [4.66, 11.888, 3.397], [14.006, 11.165, 13.504], [12.722, 9.055, 3.366], [9.192, 8.399, 4.754], [8.688, 7.869, 9.029]]}}, "structure_as_vasp_had_left_it": {"cubic_cell_side_angstrom": 14.08, "positions_angstrom": {"Ge": [[10.541, 10.56, 3.851], [13.612, 0.655, 7.096], [5.179, 2.814, 0.245], [10.56, 8.759, 7.082], [2.599, 13.191, 13.546], [4.074, 3.712, 3.985], [4.638, 4.209, 6.554], [11.258, 6.648, 3.762], [1.003, 11.909, 4.995], [8.342, 1.058, 12.805], [9.525, 14.042, 9.854], [11.636, 5.01, 0.347], [3.799, 10.256, 11.728], [10.851, 12.76, 0.817], [6.184, 12.972, 11.528], [10.695, 13.185, 5.755], [1.142, 11.983, 8.821], [7.087, 0.859, 8.307], [12.817, 1.708, 2.5], [7.105, 5.138, 2.269], [13.413, 2.412, 11.04], [5.73, 11.098, 0.883], [1.151, 6.692, 2.591], [9.007, 2.485, 7.069], [12.25, 12.844, 12.82], [11.699, 12.788, 10.36], [1.248, 1.666, 2.42], [10.485, 7.272, 10.94], [2.427, 3.347, 8.603], [1.894, 7.482, 7.938], [2.948, 5.004, 2.131], [7.427, 6.044, 13.031], [12.299, 7.609, 0.627], [7.345, 12.087, 6.298], [5.004, 7.735, 10.06], [2.849, 9.577, 3.015], [7.286, 2.447, 4.975], [11.438, 2.284, 0.433], [4.115, 10.318, 7.058], [1.535, 5.019, 12.235], [0.019, 4.142, 5.523], [13.374, 8.883, 11.258], [7.712, 5.534, 8.401], [5.486, 8.172, 1.038], [10.497, 3.774, 5.298], [0.43, 11.613, 2.174], [13.902, 9.923, 8.005]], "Se": [[2.105, 2.291, 4.561], [12.061, 10.458, 9.653], [13.03, 11.316, 6.184], [2.258, 13.549, 2.031], [4.532, 7.831, 7.651], [13.171, 4.634, 12.287], [5.417, 2.144, 2.686], [10.814, 0.927, 7.657], [3.33, 10.71, 0.006], [9.342, 3.934, 8.98], [5.992, 12.736, 8.121], [7.862, 7.341, 1.275], [5.427, 1.779, 6.497], [4.554, 7.794, 3.318], [2.843, 8.181, 11.116], [10.277, 1.75, 11.39], [0.022, 3.011, 7.832], [7.639, 3.795, 0.126], [12.507, 13.153, 2.614], [12.464, 6.985, 9.768], [9.729, 5.41, 12.182], [8.584, 12.704, 12.058], [1.696, 5.545, 9.522], [2.176, 3.111, 0.75], [2.176, 9.725, 5.475], [9.643, 0.709, 1.109], [13.774, 13.832, 9.63], [12.074, 1.876, 4.782]], "Te": [[6.129, 10.079, 5.061], [0.809, 7.534, 14.058], [11.094, 9.183, 12.754], [6.299, 9.869, 11.134], [2.031, 6.01, 5.657], [13.562, 0.968, 13.362], [5.762, 5.114, 10.151], [5.498, 13.788, 0.003], [13.348, 4.803, 2.581], [8.174, 13.775, 4.535], [11.892, 5.861, 6.309], [7.062, 5.377, 5.849], [9.485, 11.335, 7.58], [2.209, 13.47, 6.921], [9.722, 4.268, 2.78], [3.215, 12.396, 10.384], [2.109, 2.368, 11.166], [9.256, 10.831, 1.479], [5.969, 1.504, 10.622], [4.5, 5.671, 0.103], [4.638, 11.819, 3.38], [0.111, 11.238, 13.392], [12.72, 9.106, 2.889], [9.18, 8.347, 4.771], [8.645, 7.995, 9.05]]}}, "notes_on_the_results": {"why_null": "Values of youngs_modulus_gpa, bulk_modulus_gpa and shear_modulus_gpa that aren't known to be sound are left out."}, "run_times": ["melt and quench on a learned NEP in LAMMPS, and an anneal on PET-MAD-S 1.6, 6 runs (100 atoms): 1,169 to 1,433 s each on 4 vCPUs (AMD EPYC).", "r²SCAN+rVV10 relaxation in our DFT code, 6 runs (100 atoms): 65 to 320 s each on 8 vCPUs (AMD EPYC).", "r²SCAN optical spectrum and HSE06 levels in our DFT code, 6 runs (100 atoms): 101 to 175 s each on 16 vCPUs (AMD EPYC, Intel Xeon)."]}